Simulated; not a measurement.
{"formula": "ZnIn2SnAs4", "space_group": "I-42m", "property": "shifts of the vibrations at Γ with pressure", "method": {"name": "harmonic modes at Γ, from force constants by displacements in r²SCAN+rVV10, in cells with 1% less and more volume, with the shape and atoms relaxed", "program": "The DFT code, with our own scripts for the modes and their slopes", "known_error": "In our tests on 14 insulators without moments, half of 62 measured slopes, all under 10 cm⁻¹ per GPa, were met within 0.4, and nine in ten within 1.1."}, "notes": ["A Grüneisen parameter is −d ln ν/d ln V, and a slope is that times the frequency over the bulk modulus, both at zero pressure and 0 K.", "In our tests, two codes' Grüneisen parameters differed by up to 0.15 for lines above 170 cm⁻¹, and mostly by up to 0.4 for those from 90 to 150, and none under 90 was compared. For a line near 90 cm⁻¹ that pressure softens fast, they were −5.9 and −4.4.", "Polar modes are taken at their transverse frequencies.", "The values leave out spin–orbit coupling.", "The remaining notes are on the crystal's structure and ground state.", "The ground state's two gaps alone don't show whether spin–orbit coupling has inverted the bands.", "With spin–orbit coupling a gap in r²SCAN+rVV10 is usually too narrow, unless the bands are inverted, so it needn't be nearer the real one than the gap without."], "caution": "The crystal's structure or ground state is in some doubt; see the notes after the results.", "structure": {"cell": {"a": 5.955, "c": 11.964}, "sites": [["Zn", "2a", 0, 0, 0], ["In", "4d", 0, 0.5, 0.25], ["Sn", "2b", 0, 0, 0.5], ["As", "8i", 0.2389, 0.2389, 0.1193]], "relaxed_in": "r²SCAN+rVV10", "starting_structure": "a calculated one from the Materials Project"}, "values": {"highest_mode_slope_cm-1_per_GPa": 5.4, "highest_mode_gruneisen_parameter": 1.42, "least_gruneisen_parameter_of_modes_from_50_cm-1": -2.0, "modes": [{"frequency_cm-1": 57, "symmetry": "E", "allowed_in": "Raman and infrared", "gruneisen_parameter": -2.0, "slope_cm-1_per_GPa": -1.8, "kinetic_energy_and_motion": "In 34%, As 34%, Zn 16%"}, {"frequency_cm-1": 67, "symmetry": "B1", "allowed_in": "Raman", "gruneisen_parameter": -0.3, "slope_cm-1_per_GPa": -0.4, "kinetic_energy_and_motion": "In 74%, As 26%"}, {"frequency_cm-1": 79, "symmetry": "B2", "allowed_in": "Raman and infrared", "gruneisen_parameter": -0.3, "slope_cm-1_per_GPa": -0.4, "kinetic_energy_and_motion": "Zn 36%, Sn 35%, As 29%"}, {"frequency_cm-1": 83, "symmetry": "E", "allowed_in": "Raman and infrared", "gruneisen_parameter": -0.3, "slope_cm-1_per_GPa": -0.4, "kinetic_energy_and_motion": "In 44%, As 32%"}, {"frequency_cm-1": 158, "symmetry": "E", "allowed_in": "Raman and infrared", "gruneisen_parameter": 1.4, "slope_cm-1_per_GPa": 3.5, "kinetic_energy_and_motion": "In 41%, Zn 38%, Sn 19%"}, {"frequency_cm-1": 181, "symmetry": "B2", "allowed_in": "Raman and infrared", "gruneisen_parameter": 1.13, "slope_cm-1_per_GPa": 3.3, "kinetic_energy_and_motion": "In 53%, Sn 23%, Zn 23%"}, {"frequency_cm-1": 182, "symmetry": "A1", "allowed_in": "Raman", "gruneisen_parameter": 1.44, "slope_cm-1_per_GPa": 4.2, "kinetic_energy_and_motion": "As 100%"}, {"frequency_cm-1": 187, "symmetry": "A2", "allowed_in": "neither Raman nor infrared", "gruneisen_parameter": 1.25, "slope_cm-1_per_GPa": 3.8, "kinetic_energy_and_motion": "As 100%"}, {"frequency_cm-1": 202, "symmetry": "A1", "allowed_in": "Raman", "gruneisen_parameter": 1.28, "slope_cm-1_per_GPa": 4.2, "kinetic_energy_and_motion": "As 100%"}, {"frequency_cm-1": 218, "symmetry": "E", "allowed_in": "Raman and infrared", "gruneisen_parameter": 1.41, "slope_cm-1_per_GPa": 4.9, "kinetic_energy_and_motion": "As 67%, In 33%"}, {"frequency_cm-1": 221, "symmetry": "E", "allowed_in": "Raman and infrared", "gruneisen_parameter": 1.82, "slope_cm-1_per_GPa": 6.5, "kinetic_energy_and_motion": "As 66%, Zn 18%; stretches Zn–As"}, {"frequency_cm-1": 223, "symmetry": "B2", "allowed_in": "Raman and infrared", "gruneisen_parameter": 1.21, "slope_cm-1_per_GPa": 4.3, "kinetic_energy_and_motion": "As 61%, Sn 22%; stretches Sn–As"}, {"frequency_cm-1": 224, "symmetry": "E", "allowed_in": "Raman and infrared", "gruneisen_parameter": 1.42, "slope_cm-1_per_GPa": 5.1, "kinetic_energy_and_motion": "As 59%, Sn 32%; stretches Sn–As"}, {"frequency_cm-1": 229, "symmetry": "B2", "allowed_in": "Raman and infrared", "gruneisen_parameter": 1.81, "slope_cm-1_per_GPa": 6.7, "kinetic_energy_and_motion": "As 67%, Zn 28%; stretches Zn–As"}, {"frequency_cm-1": 236, "symmetry": "B1", "allowed_in": "Raman", "gruneisen_parameter": 1.42, "slope_cm-1_per_GPa": 5.4, "kinetic_energy_and_motion": "As 74%, In 26%"}], "bulk_modulus_GPa": 62, "percent_change_of_axes_for_1_percent_of_volume": {"a": 0.34, "c": 0.31}}, "ground_state": {"method": "r²SCAN+rVV10", "program": "dft", "energy_above_hull_meV_per_atom": 6, "magnetic_order": "none"}, "notes_on_the_results": {"notes": ["A separate calculation of its harmonic spectrum, by frozen waves, found no imaginary mode at its own wavevectors.", "The remaining notes are on the crystal's structure and ground state.", "In r²SCAN+rVV10, a gap as narrow as this crystal's is often half the real one, or less."]}, "run_times": {"this_property": ["r²SCAN+rVV10 relaxation in a fixed cell, 5 runs (8 atoms, 200 k-points): from 8 s (1 step) to 14 s (3 steps) on 16 vCPUs (AMD EPYC), summing to 54 s.", "r²SCAN+rVV10 finite-difference Γ-point phonons with their ground state, 4 runs (8 atoms): from 2.4 min (200 k-points) to 4.9 min (800 k-points) on 16 vCPUs, summing to 15 min.", "Together these used 4.2 vCPU-hours."]}}